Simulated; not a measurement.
{"formula": "Y5Rh2Pd", "space_group": "I4/mcm", "property": "relaxed structure and formation energy", "method": {"name": "r²SCAN", "program": "dft", "known_error": "On alloys and other crystals with few anions or none in our tests, it missed measured formation enthalpies by 0.05 eV per atom and volumes by 1.5% on average. Its competing phases and elements may have used any of our builds. Put on one zero, their energies agreed within 0.13 meV per atom in nine of ten, but about one magnetic run in fifty ended in another state."}, "notes": ["The hull is built from a list of measured and predicted phases of these elements, in the same method. Most of those were relaxed by a learned potential and then loosely by DFT, which in a few left the potential's cell as it was.", "In our tests the cohesive energies of 22 transition metals missed by 0.4 eV per atom on average, and a compound carries its elements' errors in proportion.", "The states at the Fermi level are averaged over about 0.1 eV.", "A label such as Y1 counts that element's sites, in the structure's order.", "The formation energy is relative to hcp Y (ferromagnetic in r²SCAN, unlike the real metal; the moments lower that metal by about 40 meV per Y atom), fcc Rh and fcc Pd (ferromagnetic in r²SCAN, unlike the real metal; the moments lower that metal by about 10 meV per Pd atom).", "Our list of phases has no other structure of this formula, so none was compared."], "caution": "Some of these results are doubtful; see the notes after them.", "values": {"formation_energy_eV_per_atom": -0.702, "energy_above_hull_meV_per_atom": 29, "cohesive_energy_eV_per_atom": 5.15, "band_gap_eV": 0.0, "states_at_fermi_level_per_eV_per_atom": 0.83, "unenhanced_sommerfeld_coefficient_mJ_per_K2_per_mol_of_atoms": 1.97, "density_g_per_cm3": 6.52, "volume_Å3_per_atom": 24.08, "magnetic_order": "ferromagnetic", "kind_of_order_is_decided_in_this_method": false, "net_moment_μB_per_formula_unit": 0.6, "dimensions_of_bonding": 3, "is_polar": false, "nearest_neighbours_Å": {"Y–Rh": 2.85, "Y–Pd": 3.18}, "neighbours": {"Y1": "4 Rh at 2.92 Å, 8 Y at 3.39 Å and 2 Pd at 3.42 Å", "Y2": "3 Rh (1 at 2.85 and 2 at 2.97 Å), 2 Pd at 3.18 Å and 4 Y (2 at 3.39, 1 at 3.49 and 1 at 3.53 Å)", "Rh": "8 Y (2 at 2.85, 2 at 2.92 and 4 at 2.97 Å) and 1 Rh at 2.87 Å", "Pd": "10 Y (8 at 3.18 and 2 at 3.42 Å)"}, "lowest_mixture_of_other_formulas": [{"formula": "Y7Rh3", "space_group": "Pnma", "share_of_atoms": 0.417, "formation_energy_eV_per_atom": -0.613, "structure_is_by_analogy": true}, {"formula": "Y5Rh3", "space_group": "P4/ncc", "share_of_atoms": 0.333, "formation_energy_eV_per_atom": -0.737, "structure_is_by_analogy": true}, {"formula": "YPd", "space_group": "Cmcm", "share_of_atoms": 0.25, "formation_energy_eV_per_atom": -0.921, "structure_is_from": "the Materials Project"}], "energy_above_that_mixture_meV_per_atom": 29}, "structure": {"cell": {"a": 7.503, "c": 13.691}, "sites": [["Y", "4c", 0, 0, 0], ["Y", "16l", 0.1665, 0.6665, 0.14], ["Rh", "8h", 0.365, 0.865, 0], ["Pd", "4a", 0, 0, 0.25]], "relaxed_in": "r²SCAN", "before_relaxation": {"source": "a calculated one from the Alexandria database", "space_group": "I4/mcm", "cell": {"a": 7.539, "c": 13.698}, "sites": [["Y", "4c", 0, 0, 0], ["Y", "16l", 0.1656, 0.6656, 0.1405], ["Rh", "8h", 0.3646, 0.8646, 0], ["Pd", "4a", 0, 0, 0.25]]}}, "notes_on_the_results": {"notes": ["DFT reaches this structure both by itself and after a learned potential has taken the relaxation's first steps. No distortion of lower symmetry was looked for, except any that an order of spins or orbitals brings, so the crystal may be unstable against one.", "The magnetic order is undecided, since the lowest states are too close to rank with confidence. DFT often gives a metal weak moments that the real one lacks, so this one's may not be real."]}, "run_times": {"relaxation_and_ground_state": ["The learned potential PET-MAD, first guess at the structure, which DFT may not use (16 atoms): 13 s on 4 vCPUs (Intel Xeon).", "r²SCAN single point, 4 runs (16 atoms): from 14 s (5×5×5 k-mesh, light settings) to 29 s (3×3×3 k-mesh, spin-polarised) on 4 vCPUs (AMD EPYC), summing to 90 s.", "r²SCAN single point, 10 runs (16 atoms, spin-polarised): from 11 s to 45 s (both of those: 5×5×5 k-mesh, light settings) on 16 vCPUs (AMD EPYC), summing to 3.5 min.", "r²SCAN relaxation, 4 runs (16 atoms): from 13 s (36 k-points, spin-polarised, 3 steps) to 51 s (5×5×5 k-mesh, spin-polarised, 7 steps) on 16 vCPUs (AMD EPYC), summing to 1.8 min.", "r²SCAN single point with band energies (16 atoms, 245 k-points, bands at 70 k-points, spin-polarised): 43 s on 16 vCPUs (AMD EPYC).", "Together these used 1.7 vCPU-hours."]}}